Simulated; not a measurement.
{"formula": "Pd3PtB2", "space_group": "Pm", "property": "electric field gradients and quadrupole couplings", "method": {"name": "r²SCAN", "program": "our DFT code", "known_error": "These runs use's own PAW data, which differ from the ground state's."}, "notes": ["The gradients are for atoms at rest. Vzz is the tensor's principal value of largest size. A coupling is the size of eQVzz/h, for the isotope's tabulated quadrupole moment Q (Stone, IAEA, INDC(NDS)-0833, 2021). A site's number counts its element's sites in the structure's order.", "Spin–orbit coupling is left out, which can move the gradients at and beside Pt. In our tests it moved some heavy elements' by next to nothing, and Bi's in Bi₂Se₃ by over half.", "We haven't compared a gradient at Pt with measurement, so the known error doesn't cover it."], "caution": "Some of these results are doubtful; see the notes after them.", "values": {"sites": {"Pd1": {"Vzz_1e21_V_per_m2": 5.68, "asymmetry": 0.86, "isotope": "105Pd", "quadrupole_coupling_size_MHz": 90.7, "highest_NQR_line_MHz": 24.5}, "Pd2": {"Vzz_1e21_V_per_m2": 5.88, "asymmetry": 0.63, "isotope": "105Pd", "quadrupole_coupling_size_MHz": 93.8, "highest_NQR_line_MHz": 26.4}, "Pd3": {"Vzz_1e21_V_per_m2": 5.05, "asymmetry": 0.83, "isotope": "105Pd", "quadrupole_coupling_size_MHz": 80.6, "highest_NQR_line_MHz": 21.9}, "Pt": {"Vzz_1e21_V_per_m2": 13.9, "asymmetry": 1.0}, "B1": {"Vzz_1e21_V_per_m2": -0.59, "asymmetry": 0.41, "isotope": "11B", "quadrupole_coupling_size_MHz": 0.578, "highest_NQR_line_MHz": 0.297}, "B2": {"Vzz_1e21_V_per_m2": 0.5, "asymmetry": 0.28, "isotope": "11B", "quadrupole_coupling_size_MHz": 0.489, "highest_NQR_line_MHz": 0.248}}}, "structure": {"cell": {"a": 4.638, "b": 3.181, "c": 5.214, "beta": 91.02}, "sites": [["Pd", "1a", 0, 0, 0], ["Pd", "1a", 0.4884, 0, 0.6857], ["Pd", "1b", 0.4956, 0.5, 0.1824], ["Pt", "1b", 0.988, 0.5, 0.4987], ["B", "1a", 0.7527, 0, 0.3459], ["B", "1b", 0.2406, 0.5, 0.8383]], "relaxed_in": "r²SCAN", "starting_structure": "a calculated one from the Open Quantum Materials Database"}, "ground_state": {"method": "r²SCAN", "program": "our DFT code", "energy_above_hull_meV_per_atom": 0, "magnetic_order": "none"}, "notes_on_the_results": {"notes": ["By Löwdin's projections in our DFT code, Pt's d orbitals hold 8.85 electrons, and dxy + dx²−y² − (dxz + dyz)/2 − dz² is +0.09, with z along the axis of Vzz. These counts move charge from anions to cations, so they compare only between sites with like neighbours, and to about 0.03 electron. A positive imbalance makes Vzz more positive, but uneven p orbitals, which aren't counted, often outweigh it.", "The gradient at Pd1, Pd2, Pd3 and Pt is what is left of large parts that cancel. In our repeats of gradients over 0.3 × 10²¹ V/m² that passed our other checks, our DFT code's and VASP's sizes differed by over a quarter at 3 of 36 sites of Pd.", "At Pd1, Pd2, Pd3, B1 and B2, a coarser mesh of k-points may change the gradient by up to a quarter, or by 0.04 × 10²¹ V/m² where it is small.", "Where the asymmetry is near 1, Vzz's sign and axis say little."]}, "run_times": {"this_property": ["Our DFT code, r²SCAN single point with electric field gradients (6 atoms, 4,992 k-points): 3.7 min on 4 vCPUs (Intel Xeon).", "Our DFT code, r²SCAN single point with electric field gradients on a coarser k-mesh as a check (6 atoms, 2,340 k-points): 58 s on 4 vCPUs (Intel Xeon).", "Our DFT code, r²SCAN single point (6 atoms, 1,120 k-points): 47 s on 4 vCPUs (AMD EPYC).", "Together these used 22 vCPU-minutes."]}}